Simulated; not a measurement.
{"formula": "HgBeSe2", "space_group": "I-42d", "property": "point defect", "of": {"defect": "Co on Hg's site"}, "method": {"name": "r²SCAN supercell at one k-point, searched from several starting structures in PBEsol, corrected for its size, and set against HSE06's band edges", "program": "VASP 6.6.1, with our DFT code for the band edges and the permittivity, and pydefect 0.10.1 for the correction", "known_error": "Twenty-nine levels of Ti to Cu, nearly all in tetrahedral semiconductors, were 0.2 eV from measured ones on average, but both in gaps of over 3.5 eV were 0.8 too high; formation energies were 0.5 eV off for Schottky and Frenkel pairs, nearly all in halides, and a like calculation of neutral oxygen vacancies was 0.8 eV off."}, "notes": ["Charges from +3 to −1 were calculated, in a supercell of 48 atoms whose images lie 10.6 Å apart. There, at one mean-value k-point, away from Γ, VASP relaxed 26 defect structures with PBEsol, and then, with r²SCAN, the best at each charge that the defect held. A relaxation stops, often at its first step in the second functional, once it is predicted to gain under 4 meV more in the first or 8 meV in the second, and that gain is counted. One that runs out of steps may have up to 50 meV left. The size correction (after Kumagai and Oba) uses a static permittivity of 14.3 to 17.9 by axis.", "Where Co has a partly filled d or f shell, its levels are less sure, since r²SCAN misplaces such a shell.", "The remaining notes are on the crystal's structure and ground state.", "The gap in r²SCAN is typically 20 to 30% too narrow, by our tests."], "caution": "Some of these results are doubtful; see the notes after them.", "values": {"host_band_gap_eV": 1.86, "stable_charges": [0, -1], "transition_levels": [{"charges": "0/-1", "above_valence_band_eV": 1.85, "below_conduction_band_eV": 0.01}], "formation_energy_with_fermi_level_at_valence_band_top_eV": {"+1": 0.42, "0": 0.08, "-1": 1.93}, "formation_energy_with_fermi_level_in_mid_gap_eV": 0.08, "growth_for_these_energies": {"favours_the_defect": "most", "chemical_potentials_from_elements_at_0_K_eV": {"Co": -0.1, "Hg": 0.0}, "in_equilibrium_with": ["the phases into which the crystal would decompose, in its place", "elemental Hg", "solid HgSe from the Materials Project", "solid Co₃Se₄ from the Materials Project"]}, "unpaired_electrons": {"0": 3, "-1": 2}}, "structure": {"cell": {"a": 5.743, "c": 10.849}, "sites": [["Hg", "4a", 0, 0, 0], ["Be", "4b", 0, 0, 0.5], ["Se", "8d", 0.3128, 0.25, 0.125]], "relaxed_in": "r²SCAN", "starting_structure": "a calculated one from the Alexandria database"}, "ground_state": {"method": "r²SCAN", "program": "our DFT code", "energy_above_hull_meV_per_atom": 30, "magnetic_order": "none"}, "notes_on_the_results": {"notes": ["Aligned by the mean electrostatic potential, HSE06's valence-band top lies 0.29 eV below r²SCAN's, and its conduction-band bottom 0.18 eV above r²SCAN's, whose gap is 1.38 eV with the supercell's settings. These values leave out spin–orbit coupling, which narrows the ground state's gap by 0.08 eV. Unless it is said below, a deep level stays put while those edges move, so its depth changes by that edge's shift.", "No positive state was found to be stable in the gap (though the crossing (+1/0) lies only 0.35 eV inside the valence band).", "At a charge of 0, with three unpaired electrons and 90% of the atoms' spin on one Co, it has 4 Se at 2.48 Å, where Hg had 4 Se at 2.67 Å. At a charge of −1, with two unpaired electrons and 95% of the atoms' spin on one Co, it has 4 Se at 2.44 to 2.52 Å, where Hg had 4 Se at 2.67 Å.", "These energies put the crystal 30 meV per atom above its competing phases of other formulas, which is within the functional's error, so it is taken as level with them, which narrows the chemical potentials' range or fixes them.", "With the Fermi level at the valence-band top, the formation energy is 1.39 eV at a charge of +3. By these runs that charge is never stable, and in a larger cell the defect may not keep it.", "At a charge of +1, where it isn't stable, the last carriers may be the band's own, which only so small a cell holds near the defect. The level (0/−1) lies inside r²SCAN's own conduction band, and would leave the gap if it moved with that edge to HSE06's. The level (0/−1) lies so near the conduction-band bottom that the charge −1 may not be stable. Only the nearest neighbours are listed, so longer bonds may be left out."]}, "run_times": {"this_property": ["Our DFT code, r²SCAN single point (8 atoms, 75 k-points): 6 s on 4 vCPUs (AMD EPYC).", "Our DFT code, HSE06 single point with band energies (8 atoms, 75 k-points, bands at 1 k-point): 32 s on 16 vCPUs (AMD EPYC).", "Our DFT code, r²SCAN single point with band energies (8 atoms, 5×5×5 k-mesh, bands at 4 k-points): 8 s on 4 vCPUs (AMD EPYC).", "Our DFT code, r²SCAN DFPT Γ-point phonons, permittivity and Born charges with their ground state (8 atoms, 147 k-points, further k-points of its own for the field's response): 46 s on 16 vCPUs (AMD EPYC).", "pydefect, finite-size charge corrections, 29 runs: 2 to 3 s each on 4 vCPUs, summing to 60 s.", "Its runs, timed or not, include those on the perfect crystal, and any on an element, but not those behind its hull of competing phases."]}}